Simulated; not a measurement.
{"title": "Selective deposition: H₂ [hydrogen] on what Mo(NtBu)₂(NMe₂)₂ [bis(tert-butylimido)bis(dimethylamido)molybdenum] leaves on wurtzite CoO(0001) with 5.7 bridging OH per nm² (a model of cobalt's native oxide)", "notation": "A star marks what is bound to the surface. NtBu is tert-butylimido and NMe₂ is dimethylamido. Where an atom is called the face's, it may be the fragment's.", "series": [{"series": "Selective deposition: H₂ [hydrogen] on what Mo(NtBu)₂(NMe₂)₂ [bis(tert-butylimido)bis(dimethylamido)molybdenum] leaves on each surface", "what_changes": "the surface"}, {"series": "Selective deposition: H₂ [hydrogen] on what each precursor leaves on wurtzite CoO(0001) with 5.7 bridging OH per nm² (a model of cobalt's native oxide)", "what_changes": "the precursor"}, {"series": "Selective deposition: each co-reactant on what Mo(NtBu)₂(NMe₂)₂ [bis(tert-butylimido)bis(dimethylamido)molybdenum] leaves on wurtzite CoO(0001) with 5.7 bridging OH per nm² (a model of cobalt's native oxide)", "what_changes": "the co-reactant"}], "method": {"slab": "The slab was cut from the bulk crystal, with 3 bilayers, an OH across each pair of top Co, and H on half of its back's O, so that every Co is Co(II) with four bonds. The whole slab was relaxed, and its lowest bilayer then held. An anneal with a learned potential moved half of the OH to other pairs, which r²SCAN+rVV10 found lower. Its moments are opposed, in the lowest collinear order that a search found, and its lattice is kept hexagonal. It carries the product of the fastest first reaction that was found, O–H* + Mo(NtBu)₂(NMe₂)₂ → O–Mo(NtBu)₂(NMe₂)* + HNMe₂. For this record DFT relaxed all but the 40 held atoms of the slab's 157 (Co₄₈MoC₁₀H₃₉N₃O₅₆), in a periodic cell of 12.74 by 12.74 Å at 120° (1.40 nm²) that is 30 Å high.", "dft": "Plane-wave PAW DFT in our DFT code, with a cutoff of 540 eV (around which the plane waves fade out), the Γ point alone, Gaussian smearing of 0.01 eV and a dipole correction. Each gas is one molecule in a box, at the same cutoff. Structures were converged on r²SCAN+rVV10's own forces, to 0.03 eV/Å unless a doubt says otherwise, by our optimiser, in which a learned potential only chooses the next point. Each energy is then a single point with a search for lower electronic states, magnetic ones included. That search keeps the slab's magnetic order. The values in HSE06-D3(BJ), optB88-vdW and rev-vdW-DF2 are such single points on r²SCAN+rVV10's structures, and not those methods' own minima or saddles. ωB97M-V was run only where r²SCAN+rVV10 gives the slab a gap of over 1.2 eV in all the states concerned.", "search_for_poses": "The bound state is the lowest unreacted one that the searches for reactions met, so only places near the reacting sites were tried.", "search_for_reactions": "The sorts of reaction were chosen by rule, from the molecule's groups and the face's sites. Each was searched with the potential PET-MAD (PET-MAD-S 1.6, learned from r²SCAN without spin), with D3(BJ) added, from many docked starts at a few sites of each kind, by climbing from half-made bonds and by driving them. A second search with a learned potential proposed further paths. DFT followed the likeliest paths of the likeliest sorts, going by their tops and by how firmly their products are held. A product is its own path's, and a lower one may lie at another site. A saddle has a negative curvature in DFT, and was followed down on both sides. No barrier was searched for between the gas, the bound state and a path's own start. A lower path, or another reaction altogether, may exist.", "states": "All of these are r²SCAN+rVV10's, unless a key names another method. An atom's number is its place in the cell, and a bonded neighbour is any atom within about 1.3 times the sum of the covalent radii, which at a saddle can be a mere contact. Energies count from the surface before the step, with any arriving gas far away. An imaginary wavenumber is from DFT's curvature along a direction that the optimiser's model gave, so its size is a lower limit. Atoms' moments are Hirshfeld's. A slab's gap and edges are those of the whole thin slab at its k-points, surface states and underside included, so they aren't the material's own. Where a molecule has no bound empty level, its LUMO is a state of its box. The dipole is the whole cell's, and is positive where its positive end is on top. Lists of vibrations hold the other atoms still, and so can give a smaller imaginary one. Positions are those of the molecule and the atoms that hold it, with the vacuum along +z."}, "known_errors": ["This method's transition states missed our check against measurements: r²SCAN+rVV10 put 18 of 19, mostly of small molecules on silicon and metals, lower against the gas than experiments do, and was off by 0.38 eV on average (76% of their mean size, or 3.7 decades in a rate at 250 °C), and rev-vdW-DF2 by 0.30 eV (59%). A second check judged r²SCAN+rVV10's mean errors by pass marks that we fixed beforehand. Its measurements are mostly of small molecules, and its desorptions mostly of weakly bound ones, near 200 K. The 55 free-energy barriers to desorption from metals were 22% off, mostly too high, which passes, but is no better than guessing one value for all (rev-vdW-DF2 was 30% off, mostly too low, and misses). Without Au and Ag r²SCAN+rVV10's error is 32%, which would miss. The 31 on bare oxides and graphite were 18% off, which passes (rev-vdW-DF2 was 29% off, and misses). The 20 prefactors of desorption were 1.5 decades off, mostly too high, which only just passes, but is no better than guessing one value for all. The 16 free-energy barriers to a first reaction on metals were 26% off, mostly too low, which misses (rev-vdW-DF2 was 26% off, mostly too low, and misses). The 14 free-energy barriers to a layer's decomposition on metals were 51% off, mostly too high, which misses, and is no better than guessing one value for all (rev-vdW-DF2 was 50% off, and misses). The worst was four times too high, in a perfect layer that left its fragments no free site, and 3 more layers gave no value. The 10 chances that a precursor reacts at a collision were 4.2 decades off, too high in 8, which misses, and is no better than guessing one value for all (rev-vdW-DF2 was 4.0 decades off, too high in 8, and misses). About half of those references are our estimates from the dose that saturates a face, whereas the calculation is for its best site. The 12 chances that H₂ or CH₄ reacts at a collision with a metal were 1.6 decades off, too high in 12, which passes (rev-vdW-DF2 was 1.0 decades off, too high in 10, and passes). The 43 full layers' densities were 27% off, which misses. On metals the outcome was right for 42 of 43 molecules that react on heating, and 18 of 27 that leave whole, which misses. Another 5 of its slowest cases hadn't ended. No rate was checked for a precursor of Mo, Ru or Hf, on a native oxide, or for any precursor on a layer.", "In r²SCAN+rVV10, 39 bound states moved by 0.02 eV on average (1% of the binding), and by 0.2 eV at most. The tops of 34 fastest reactions moved by 0.11 eV (11% of the barrier): four were lower by 0.1 to 0.5 eV, and three were higher, the worst by 0.8 and 1.2 eV. Once a slower reaction's top fell by 0.5 eV, which made it the fastest. Both searches share their potentials and their rules for sites, so they can miss the same path.", "Four cases with cobalt's spin, three of them on its oxide, were repeated in VASP as r²SCAN+rVV10 single points. Of their 14 energies, 12 agree within 0.03 eV (by 1% of their mean size, on average). The other two are 0.4 and 1.1 eV higher in VASP (32% and 24%), which kept another spin in the first, and probably another electronic state in the second. Two repeats on the metal didn't finish.", "Outside the rates, energies are electronic ones, extrapolated to no smearing, with no zero-point, thermal or entropy terms and no spin–orbit coupling. They hold for this slab and coverage, and the slab's size wasn't varied for this case.", "The face is one ideal slab, without steps, defects or impurities other than any that its description names, and it carries one such molecule in each cell.", "These are calculated steps on ideal slabs, and no forecast of whether or where a film grows, even where the methods agree. A rule that we built on such steps called 22 of 50 published cases of selective deposition rightly (44%), where always saying “no selectivity” gets 25.", "On the cobalt oxide, rev-vdW-DF2 and optB88-vdW nearly close the slab's gap (to 0.1 and 0.2 eV, against 0.9 in r²SCAN+rVV10 and 2.6 in HSE06-D3(BJ)), so their values there deserve less trust. For two layers' loss by heat they put the products 0.4 to 1.1 eV (18 to 36%) below r²SCAN+rVV10's, where HSE06-D3(BJ) put them 0.3 eV above."], "doubts": ["A real native oxide is disordered, has the metal beneath it, and is closer to Co(OH)₂ and rock-salt CoO, whose Co has six bonds. Wurtzite stands in for those because a rock-salt slab had several orbital states within about 0.1 eV, between which repeated runs differed. No Hubbard U is applied to Co.", "Some of these results are doubtful; see the notes after them."], "binding": {"reference": "The binding counts from another form of the surface, 0.03 eV below the prepared one in r²SCAN+rVV10, which was met in this search, so that the surface's own rearrangement isn't taken for binding. “The surface alone” below is that form, whose levels and dipole can differ from the prepared one's.", "value": {"quantity": "adsorption energy, which is negative where it binds. With its sign turned it's the barrier to desorption, if none lies in the way of adsorption", "eV": {"r²SCAN+rVV10": -0.07, "HSE06-D3(BJ)": -0.08, "optB88-vdW": -0.09, "rev-vdW-DF2": -0.06}, "agreement": "The slab's 4 methods with dispersion agree on the sign, and span 0.03 eV, about a value near zero."}, "held_by": "no bond or hydrogen bond, going by distances", "shortest_distances_Å": {"its H to the face's Mo": 3.4}, "states": {"the surface alone": {"bonded_neighbours_Å": {"H117": "O116 0.96", "Mo120": "N125 1.74, N139 1.78, N150 2.07, O107 1.84"}, "bader_charges_e": {"H117": 0.57, "Mo120": 2.32}, "moments_muB": {"cell": 0.0, "Co86": 2.58, "Co85": -2.56, "Co88": 2.55, "Co94": -2.55}, "gap_eV": {"r²SCAN+rVV10": 0.95, "HSE06-D3(BJ)": 2.65}, "band_edges_from_the_vacuum_eV": {"r²SCAN+rVV10": {"highest_filled": -3.79, "lowest_empty": -2.84}, "HSE06-D3(BJ)": {"highest_filled": -4.85, "lowest_empty": -2.2}}, "dipole_e_Å": -0.41}, "the free molecule": {"bonded_neighbours_Å": {"H158": "H159 0.74"}, "bader_charges_e": {"H158": 0.0}, "homo_lumo_gap_eV": {"r²SCAN+rVV10": 10.91, "HSE06-D3(BJ)": 11.49}}, "the bound molecule": {"bonded_neighbours_Å": {"H117": "O116 0.96", "Mo120": "N125 1.74, N139 1.78, N150 2.07, O107 1.84", "H158": "H159 0.74"}, "bader_charges_e": {"H117": 0.57, "Mo120": 2.32, "H158": 0.02, "sum over the atoms from the gas": -0.01}, "moments_muB": {"cell": 0.0, "Co86": 2.58, "Co85": -2.56, "Co88": 2.55, "Co94": -2.55}, "gap_eV": {"r²SCAN+rVV10": 0.95, "HSE06-D3(BJ)": 2.65}, "dipole_e_Å": -0.4}}, "vibrations": {"method": "r²SCAN+rVV10, harmonic, with imaginary wavenumbers written as negative", "moving_atoms": "H2", "zero_point_energy_less_the_reactants_eV": 0.04, "wavenumbers_per_cm": [4372, 228, 190, 165, 119, -51]}, "positions_Å": "O107 0.72 6.00 14.29; O116 4.82 7.46 14.24; H117 4.66 8.21 14.82; Mo120 -0.31 5.66 15.77; N125 0.56 4.79 17.01; N139 -0.95 7.21 16.37; N150 -1.97 4.57 15.17; H158 2.49 7.58 15.98; H159 2.73 7.97 16.57"}, "reactions": [{"sort": "transfer of its hydrogen to the fragment's NMe₂", "equation": "Mo(NtBu)₂(NMe₂)* + H₂ → MoH(NtBu)₂* + HNMe₂", "reacting_bonds": {"where_the_path's_search_began": "at the grafted Mo, with the molecule's hydrogen going straight to the NMe₂", "bonds_to_form": ["H159–N150", "Mo120–H158"], "bonds_to_break": ["H158–H159"], "bonds_free_to_break_or_stay": ["Co82–N150", "Mo120–N150"]}, "outcome": "One saddle was found on the path.", "reference": "Its energies count from another form of the surface, 0.03 eV below the prepared one in r²SCAN+rVV10.", "values": [{"quantity": "barrier, from the bound molecule to the highest saddle", "eV": {"r²SCAN+rVV10": 1.14, "HSE06-D3(BJ)": 1.15, "optB88-vdW": 1.32, "rev-vdW-DF2": 1.27}, "agreement": "The slab's 4 methods with dispersion span 0.18 eV, or 16% of r²SCAN+rVV10's value."}, {"quantity": "energy of the highest saddle, from the reactants apart", "eV": {"r²SCAN+rVV10": 1.07, "HSE06-D3(BJ)": 1.07, "optB88-vdW": 1.22, "rev-vdW-DF2": 1.21}, "agreement": "The slab's 4 methods with dispersion agree on the sign, and span 0.15 eV, or 14% of r²SCAN+rVV10's value."}, {"quantity": "reaction energy with all the products on the surface, from the reactants apart", "eV": {"r²SCAN+rVV10": -0.31, "HSE06-D3(BJ)": -0.49, "optB88-vdW": -0.2, "rev-vdW-DF2": -0.16}, "agreement": "The slab's 4 methods with dispersion agree on the sign, and span 0.33 eV, or 106% of r²SCAN+rVV10's value."}, {"quantity": "reaction energy with the by-product in the gas, from the reactants apart", "eV": {"r²SCAN+rVV10": 0.96, "HSE06-D3(BJ)": 0.7, "optB88-vdW": 1.08, "rev-vdW-DF2": 0.97}, "agreement": "The slab's 4 methods with dispersion agree on the sign, and span 0.38 eV, or 40% of r²SCAN+rVV10's value."}, {"quantity": "desorption energy of the by-product, which includes the surface's relaxation afterwards, with no barrier searched for", "eV": {"r²SCAN+rVV10": 1.27, "HSE06-D3(BJ)": 1.19, "optB88-vdW": 1.28, "rev-vdW-DF2": 1.12}, "agreement": "The slab's 4 methods with dispersion agree on the sign, and span 0.16 eV, or 13% of r²SCAN+rVV10's value."}], "states": [{"state": "the path's start", "is": "a minimum", "energy_eV": -0.02, "lengths_Å": {"H159–N150": 3.95, "Mo120–H158": 3.46, "H158–H159": 0.74, "Co82–N150": 2.14, "Mo120–N150": 2.08}}, {"state": "the saddle", "is": "a saddle", "energy_eV": 1.07, "lengths_Å": {"H159–N150": 1.43, "Mo120–H158": 1.89, "H158–H159": 0.95, "Co82–N150": 2.16, "Mo120–N150": 2.47}, "angles_deg": {"H158–H159–N150": 172, "Co82–N150–H159": 142, "Mo120–N150–H159": 48, "H159–H158–Mo120": 74, "N150–Mo120–H158": 64}, "imaginary_wavenumber_per_cm": 871, "bonded_neighbours_Å": {"Co82": "O66 1.97, O67 1.97, O78 2.02, N150 2.16", "Mo120": "N125 1.74, N139 1.77, N150 2.47, O107 1.86, H159 1.86, H158 1.89", "N150": "C151 1.47, C149 1.48, Co82 2.16, Mo120 2.47", "H158": "H159 0.95, Mo120 1.89", "H159": "H158 0.95, Mo120 1.86"}, "bader_charges_e": {"Co82": 1.29, "Mo120": 2.27, "N150": -1.13, "H158": -0.27, "H159": 0.22}, "moments_muB": {"cell": 0.0, "Co86": 2.6, "Co85": -2.56, "Co96": -2.55, "Co95": 2.55}, "gap_eV": {"r²SCAN+rVV10": 0.95, "HSE06-D3(BJ)": 2.64}, "dipole_e_Å": -0.26}, {"state": "the path's end", "is": "a minimum", "energy_eV": -0.31, "lengths_Å": {"H159–N150": 1.02, "Mo120–H158": 1.71, "H158–H159": 2.31, "Co82–N150": 2.08, "Mo120–N150": 3.66}, "bonded_neighbours_Å": {"Co82": "O66 1.93, O78 1.95, O67 1.95, N150 2.08", "Mo120": "H158 1.71, N125 1.74, N139 1.78, O107 1.85", "N150": "H159 1.02, C151 1.47, C149 1.47, Co82 2.08", "H158": "Mo120 1.71", "H159": "N150 1.02"}, "bader_charges_e": {"Co82": 1.25, "Mo120": 2.15, "N150": -1.09, "H158": -0.35, "H159": 0.41}, "moments_muB": {"cell": 0.0, "Co86": 2.6, "Co85": -2.56, "Co95": 2.55, "Co96": -2.55}, "gap_eV": {"r²SCAN+rVV10": 0.96, "HSE06-D3(BJ)": 2.67}, "dipole_e_Å": -0.54}, {"state": "the surface after the step", "is": "a minimum", "lengths_Å": {"Mo120–H158": 1.72}, "bonded_neighbours_Å": {"Co82": "O66 1.92, O67 1.93, O78 1.94, O107 2.06", "Mo120": "H158 1.72, N125 1.74, N139 1.77, O107 1.88", "H158": "Mo120 1.72"}, "bader_charges_e": {"Co82": 1.26, "Mo120": 2.16, "H158": -0.35}, "moments_muB": {"cell": 0.0, "Co86": 2.59, "Co94": -2.56, "Co85": -2.56, "Co88": 2.55}, "gap_eV": {"r²SCAN+rVV10": 0.92, "HSE06-D3(BJ)": 2.62}, "band_edges_from_the_vacuum_eV": {"r²SCAN+rVV10": {"highest_filled": -4.14, "lowest_empty": -3.22}, "HSE06-D3(BJ)": {"highest_filled": -5.18, "lowest_empty": -2.56}}, "dipole_e_Å": -0.66, "other_bonds_since_the_reactants": "Co82–O107 formed"}, {"state": "the leaving gas", "is": "a molecule of C₂H₇N", "lengths_Å": {"H159–N150": 1.01}, "bonded_neighbours_Å": {"N150": "H159 1.01, C151 1.45, C149 1.45", "H159": "N150 1.01"}, "bader_charges_e": {"N150": -1.03, "H159": 0.34}, "homo_lumo_gap_eV": {"r²SCAN+rVV10": 5.14, "HSE06-D3(BJ)": 5.58}}], "vibrations_at_its_top": {"method": "r²SCAN+rVV10, harmonic, with imaginary wavenumbers written as negative", "moving_atoms": "C2H8N", "zero_point_energy_less_the_reactants_eV": 0.12, "wavenumbers_per_cm": [3090, 3065, 3023, 3001, 2939, 2933, 1990, 1853, 1494, 1486, 1480, 1467, 1440, 1416, 1230, 1215, 1193, 1148, 1124, 1088, 1028, 889, 517, 459, 383, 261, 243, 241, 189, 177, 161, 91, -852]}, "positions_Å": {"the saddle": "O66 -0.20 3.87 12.13; O67 -1.66 6.47 12.21; O78 -3.29 3.81 12.40; Co82 -1.65 4.74 13.13; O107 0.24 5.77 14.05; Mo120 0.12 5.67 15.91; N125 1.69 5.32 16.58; N139 -0.44 7.26 16.44; C149 -2.08 3.05 15.57; N150 -1.95 4.49 15.26; C151 -3.19 5.19 15.66; H152 -1.15 2.54 15.33; H153 -2.90 2.60 14.99; H154 -2.32 2.87 16.63; H155 -3.37 5.12 16.74; H156 -4.06 4.76 15.15; H157 -3.12 6.25 15.39; H158 -0.73 4.71 17.29; H159 -1.28 4.61 16.52", "the surface after the step": "O66 -0.15 3.81 12.04; O67 -1.74 6.59 12.08; O78 -3.25 3.83 12.39; Co82 -1.61 4.80 12.79; O107 -0.27 5.68 14.08; Mo120 -0.11 5.97 15.92; N125 1.35 5.40 16.67; N139 -0.51 7.64 16.36; H158 -1.25 5.14 16.90"}}, {"sort": "transfer of its hydrogen to the fragment's NtBu", "equation": "Mo(NtBu)₂(NMe₂)* + H₂ → MoH(NtBu)(NHtBu)(NMe₂)*", "reacting_bonds": {"where_the_path's_search_began": "at the grafted Mo, with the molecule's hydrogen going straight to the NtBu", "bonds_to_form": ["H159–N125", "Mo120–H158"], "bonds_to_break": ["H158–H159"]}, "outcome": "One saddle was found on the path.", "reference": "Its energies count from another form of the surface, 0.03 eV below the prepared one in r²SCAN+rVV10.", "values": [{"quantity": "barrier, from the bound molecule to the highest saddle", "eV": {"r²SCAN+rVV10": 0.98, "HSE06-D3(BJ)": 1.16, "optB88-vdW": 1.16, "rev-vdW-DF2": 1.09}, "agreement": "The slab's 4 methods with dispersion span 0.18 eV, or 18% of r²SCAN+rVV10's value."}, {"quantity": "energy of the highest saddle, from the reactants apart", "eV": {"r²SCAN+rVV10": 0.91, "HSE06-D3(BJ)": 1.07, "optB88-vdW": 1.07, "rev-vdW-DF2": 1.03}, "agreement": "The slab's 4 methods with dispersion agree on the sign, and span 0.16 eV, or 18% of r²SCAN+rVV10's value."}, {"quantity": "reaction energy with all the products on the surface, from the reactants apart", "eV": {"r²SCAN+rVV10": -0.32, "HSE06-D3(BJ)": -0.22, "optB88-vdW": -0.16, "rev-vdW-DF2": -0.15}, "agreement": "The slab's 4 methods with dispersion agree on the sign, and span 0.17 eV, or 53% of r²SCAN+rVV10's value."}], "notes": ["HSE06-D3(BJ)'s values are less sure, since the program warned of the path's end (dispersion reference change)."], "states": [{"state": "the saddle", "is": "a saddle", "energy_eV": 0.91, "lengths_Å": {"H159–N125": 1.34, "Mo120–H158": 1.87, "H158–H159": 1.09}, "angles_deg": {"H158–H159–N125": 144, "H159–H158–Mo120": 71}, "imaginary_wavenumber_per_cm": 1195, "bonded_neighbours_Å": {"Mo120": "N139 1.74, N125 1.83, N150 2.23, H159 1.83, H158 1.87, O107 1.87, O105 2.54", "N125": "H159 1.34, C122 1.45, Mo120 1.83", "H158": "Mo120 1.87", "H159": "N125 1.34, Mo120 1.83"}, "bader_charges_e": {"Mo120": 2.35, "N125": -1.16, "H158": -0.3, "H159": 0.24, "sum over the atoms from the gas": -0.05}, "moments_muB": {"cell": 0.0, "Co86": 2.58, "Co88": 2.55, "Co94": -2.55, "Co95": 2.55}, "gap_eV": {"r²SCAN+rVV10": 0.95, "HSE06-D3(BJ)": 2.65}, "dipole_e_Å": -0.29, "other_bonds_since_the_reactants": "O105–Mo120 formed"}, {"state": "the path's end", "is": "a minimum", "energy_eV": -0.32, "lengths_Å": {"H159–N125": 1.01, "Mo120–H158": 1.72, "H158–H159": 3.02}, "bonded_neighbours_Å": {"Mo120": "H158 1.72, N139 1.72, N125 1.96, N150 2.26, O107 1.93, O105 2.32", "N125": "H159 1.01, C122 1.47, Mo120 1.96", "H158": "Mo120 1.72", "H159": "N125 1.01"}, "bader_charges_e": {"Mo120": 2.33, "N125": -1.15, "H158": -0.34, "H159": 0.37, "sum over the atoms from the gas": 0.03}, "moments_muB": {"cell": 0.0, "Co86": 2.55, "Co95": 2.55, "Co96": -2.55, "Co88": 2.55}, "gap_eV": {"r²SCAN+rVV10": 0.95, "HSE06-D3(BJ)": 2.64}, "dipole_e_Å": -0.4, "other_bonds_since_the_reactants": "O105–Mo120 formed"}]}], "rates": {"about": "Rates are by transition-state theory, from each named method's energies on r²SCAN+rVV10's structures, with a value for each temperature. The spread is the range of the methods' logarithms. rev-vdW-DF2 and optB88-vdW are close kin, so their agreement shows little. Gases are ideal, with their translation, rigid rotation, symmetry number and spin. Calculated vibrations are r²SCAN+rVV10's harmonic ones, of the whole molecule and of the surface's light atoms that it engages. A small imaginary one counts as real, and any under 50 cm⁻¹ is raised to that. Estimated vibrations come from a rule of ours, which turns a gas's rigid motions into soft vibrations and is fitted to calculated ones, so their prefactors are only typical ones. On 919 calculated states, most of them outside that fit, it misses the free energy's thermal part by 12% on average (about 13-fold in a rate at 280 °C), and by far more with bulky ligands, so it's shifted to match a like calculated state where there is one. Every site is taken to cover 0.2 nm², to match the calculated one, to ignore its neighbours and to trap each molecule that strikes it while it's empty. Desorption follows from that by detailed balance. “At once” marks a constant over kT/h, about 10¹³ s⁻¹, where this theory fails and no spread is given. A reaction's rate is how fast an unreacted site is converted for good, if that were its only reaction. A product can fall back until its by-product leaves, or until a further step uses it up, which is assumed to take a second. Only the time that a site spends unreacted is counted, so a rate can exceed that step's. The rate includes the wait for a molecule, so it can't exceed the collisions, and methods that all reach that limit may still differ on the barrier. Tunnelling, other conformers and a weakly bound molecule's free gliding are left out, so the spread isn't the whole error. These are single steps on an ideal face, and not rates of growth.", "celsius": [150, 250, 350, 450], "gas_pressure_Pa": 10, "log10_collisions_with_a_site_per_second": [5.3, 5.2, 5.2, 5.1], "the_whole_molecule": {"vibrations": "calculated", "entropy_of_adsorption_J_per_mol_K_at_250_C_and_1_bar": -63, "desorption": {"log10_prefactor_per_second_at_250_C": 12.3, "arrhenius_activation_energy_eV_at_250_C": {"optB88-vdW": 0.0}, "log10_rate_constant_per_second": {"r²SCAN+rVV10": [12.5, 12.5, 12.4, 12.4], "rev-vdW-DF2": [12.6, 12.6, 12.5, 12.5], "optB88-vdW": [12.2, 12.3, 12.3, 12.2], "HSE06-D3(BJ)": [12.4, 12.4, 12.3, 12.3], "spread": [0.4, 0.3, 0.2, 0.3]}}, "log10_share_of_sites_taken_if_it_did_not_react": {"r²SCAN+rVV10": [-7.3, -7.3, -7.3, -7.3], "rev-vdW-DF2": [-7.3, -7.4, -7.3, -7.3], "optB88-vdW": [-7.0, -7.1, -7.1, -7.1], "HSE06-D3(BJ)": [-7.1, -7.2, -7.2, -7.2], "spread": [0.3, 0.3, 0.2, 0.2]}}, "reactions": [{"equation": "Mo(NtBu)₂(NMe₂)* + H₂ → MoH(NtBu)₂* + HNMe₂", "vibrations": "calculated and estimated", "over_its_transition_state_from_the_bound_molecule": {"log10_prefactor_per_second_at_250_C": 10.1, "arrhenius_activation_energy_eV_at_250_C": {"r²SCAN+rVV10": 1.13, "rev-vdW-DF2": 1.26, "optB88-vdW": 1.3, "HSE06-D3(BJ)": 1.14}, "log10_rate_constant_per_second": {"r²SCAN+rVV10": [-3.3, -0.7, 1.0, 2.3], "rev-vdW-DF2": [-4.9, -2.0, -0.1, 1.3], "optB88-vdW": [-5.4, -2.4, -0.4, 1.0], "HSE06-D3(BJ)": [-3.4, -0.8, 0.9, 2.2], "spread": [2.1, 1.7, 1.4, 1.3]}}, "log10_reverse_rate_constant_per_second": {"r²SCAN+rVV10": [-1.8, 1.2, 3.3, 4.8], "rev-vdW-DF2": [-1.7, 1.3, 3.4, 4.9], "optB88-vdW": [-2.3, 0.8, 3.0, 4.6], "HSE06-D3(BJ)": [-4.0, -0.5, 1.8, 3.6], "spread": [2.3, 1.8, 1.6, 1.3]}, "desorption_of_its_by_product": {"log10_prefactor_per_second_at_250_C": 18.0, "arrhenius_activation_energy_eV_at_250_C": {"r²SCAN+rVV10": 1.1, "rev-vdW-DF2": 0.95, "optB88-vdW": 1.11, "HSE06-D3(BJ)": 1.03}, "log10_rate_constant_per_second": {"r²SCAN+rVV10": [4.8, 7.4, 9.1, 10.3], "rev-vdW-DF2": [6.6, 8.8, 10.2, 11.3], "optB88-vdW": [4.8, 7.3, 9.0, 10.2], "HSE06-D3(BJ)": [5.7, 8.1, 9.7, 10.8], "spread": [1.8, 1.5, 1.2, 1.1]}}, "log10_chance_that_a_colliding_molecule_reacts_before_it_leaves": {"r²SCAN+rVV10": [-15.8, -13.2, -11.4, -10.1], "rev-vdW-DF2": [-17.5, -14.6, -12.6, -11.1], "optB88-vdW": [-17.6, -14.7, -12.7, -11.2], "HSE06-D3(BJ)": [-15.8, -13.2, -11.4, -10.1], "spread": [1.8, 1.5, 1.3, 1.1]}, "log10_rate_per_site_per_second_if_it_were_the_only_reaction": {"r²SCAN+rVV10": [-10.6, -8.0, -6.3, -5.0], "rev-vdW-DF2": [-12.2, -9.3, -7.4, -6.0], "optB88-vdW": [-12.4, -9.5, -7.5, -6.1], "HSE06-D3(BJ)": [-10.5, -8.0, -6.2, -5.0], "spread": [1.9, 1.5, 1.3, 1.1]}}, {"equation": "Mo(NtBu)₂(NMe₂)* + H₂ → MoH(NtBu)(NHtBu)(NMe₂)*", "note": "By r²SCAN+rVV10 at 250 °C its product mostly falls back, so its rate rests on the assumed further step, and would be higher if that is quicker.", "vibrations": "calculated", "over_its_transition_state_from_the_bound_molecule": {"log10_prefactor_per_second_at_250_C": 9.8, "arrhenius_activation_energy_eV_at_250_C": {"r²SCAN+rVV10": 0.94, "rev-vdW-DF2": 1.05, "optB88-vdW": 1.12, "HSE06-D3(BJ)": 1.12}, "log10_rate_constant_per_second": {"r²SCAN+rVV10": [-1.4, 0.7, 2.2, 3.2], "rev-vdW-DF2": [-2.8, -0.4, 1.2, 2.4], "optB88-vdW": [-3.6, -1.1, 0.7, 1.9], "HSE06-D3(BJ)": [-3.6, -1.0, 0.7, 1.9], "spread": [2.2, 1.8, 1.5, 1.3]}}, "log10_reverse_rate_constant_per_second": {"r²SCAN+rVV10": [0.1, 2.7, 4.4, 5.6], "rev-vdW-DF2": [0.8, 3.2, 4.8, 6.0], "optB88-vdW": [0.2, 2.7, 4.4, 5.6], "HSE06-D3(BJ)": [-0.6, 2.1, 3.9, 5.2], "spread": [1.4, 1.1, 0.9, 0.8]}, "log10_rate_of_first_reaching_its_product_per_site_per_second": {"r²SCAN+rVV10": [-8.7, -6.6, -5.1, -4.1], "rev-vdW-DF2": [-10.1, -7.7, -6.1, -4.9], "optB88-vdW": [-10.6, -8.1, -6.4, -5.2], "HSE06-D3(BJ)": [-10.7, -8.2, -6.5, -5.2], "spread": [2.0, 1.6, 1.4, 1.1]}, "log10_rate_per_site_per_second_if_it_were_the_only_reaction": {"r²SCAN+rVV10": [-9.1, -9.2, -9.5, -9.7], "rev-vdW-DF2": [-11.0, -10.9, -10.9, -10.9], "optB88-vdW": [-11.0, -10.8, -10.8, -10.8], "HSE06-D3(BJ)": [-10.8, -10.2, -10.3, -10.4], "spread": [1.9, 1.7, 1.4, 1.2]}}]}, "notes_on_the_results": {"doubts": ["The fragment is taken as given. By r²SCAN+rVV10 at 250 °C and 10 Pa it forms at 10^4.1 s⁻¹ for each site.", "D3's coefficients for Mo switch near these structures, by a step of about 0.13 eV for each such atom, so HSE06-D3(BJ)'s values are less sure."]}, "run_times": ["r²SCAN+rVV10 relaxation in our DFT code, with the learned potential PET-MAD, given Zn for Co, choosing the steps, 10 runs (149 to 159 atoms): 495 to 3,054 s each on 16 vCPUs (AMD EPYC, Intel Xeon).", "r²SCAN+rVV10 single point in our DFT code, with a search for lower electronic states, 16 runs (149 to 159 atoms): 407 to 1,688 s each on 16 vCPUs (AMD EPYC, Intel Xeon).", "r²SCAN+rVV10 relaxation of a molecule in our DFT code, with the learned potential PET-MAD choosing the steps, 2 runs (2 to 10 atoms): 13 to 19 s each on 8 vCPUs (AMD EPYC).", "r²SCAN+rVV10 single point of a molecule in our DFT code, with a search for lower electronic states, 2 runs (2 to 10 atoms): 18 to 20 s each on 8 vCPUs (AMD EPYC).", "search for the step's paths with the learned potential PET-MAD and D3(BJ), 2 runs (159 atoms): 3,250 to 3,896 s each on 16 vCPUs (AMD EPYC).", "first guesses at the step's saddles with the learned potential PET-MAD and D3(BJ), 2 runs (159 atoms): 555 to 893 s each on 16 vCPUs (AMD EPYC).", "searches for saddles and their ends with a learned potential, and not DFT, 6 runs (159 atoms): 5 to 79 s each on one shared H100.", "turning groups about their bonds, with no energies, 2 runs: 3 to 5 s each on 4 vCPUs (AMD EPYC).", "checks of the proposed structures with the learned potential PET-MAD and D3(BJ), 2 runs (159 atoms): 391 to 582 s each on 8 vCPUs (Intel Xeon).", "r²SCAN+rVV10 search for saddles and their ends in our DFT code, with the learned potential PET-MAD, given Zn for Co, choosing the steps, 5 runs (159 atoms): 2,727 to 5,342 s each on 16 vCPUs (AMD EPYC, Intel Xeon).", "anneals by molecular dynamics, and relaxations with a learned potential, and not DFT, 2 runs (149 to 159 atoms): 16 to 55 s each on one shared H100.", "rev-vdW-DF2 single point of a molecule in our DFT code, with a search for lower electronic states, 2 runs (2 to 10 atoms): 10 to 13 s each on 8 vCPUs (AMD EPYC).", "optB88-vdW single point of a molecule in our DFT code, with a search for lower electronic states, 2 runs (2 to 10 atoms): 10 to 13 s each on 8 vCPUs (AMD EPYC).", "HSE06-D3(BJ) single point of a molecule in our DFT code, with a search for lower electronic states, 2 runs (2 to 10 atoms): 9 to 16 s each on 8 vCPUs (AMD EPYC).", "rev-vdW-DF2 single point in our DFT code, with a search for lower electronic states, 2 runs (157 atoms): 378 to 388 s each on 16 vCPUs (Intel Xeon).", "optB88-vdW single point in our DFT code, with a search for lower electronic states, 2 runs (157 atoms): 251 to 478 s each on 16 vCPUs (Intel Xeon).", "HSE06-D3(BJ) single point in our DFT code, with a search for lower electronic states, 2 runs (157 atoms): 1,472 to 4,715 s each on 16 vCPUs (AMD EPYC, Intel Xeon).", "rev-vdW-DF2 single points on 3 structures in our DFT code, with a search for lower electronic states (159 atoms): 1,101 s on 16 vCPUs (Intel Xeon).", "optB88-vdW single points on 3 structures in our DFT code, with a search for lower electronic states (159 atoms): 1,760 s on 16 vCPUs (Intel Xeon).", "HSE06-D3(BJ) single points on 3 structures in our DFT code, with a search for lower electronic states (159 atoms): 13,528 s on 16 vCPUs (Intel Xeon).", "rev-vdW-DF2 single points on 4 structures in our DFT code, with a search for lower electronic states (159 atoms): 2,616 s on 16 vCPUs (Intel Xeon).", "optB88-vdW single points on 4 structures in our DFT code, with a search for lower electronic states (159 atoms): 893 s on 16 vCPUs (AMD EPYC).", "HSE06-D3(BJ) single points on 4 structures in our DFT code, with a search for lower electronic states (159 atoms): 9,249 s on 16 vCPUs (Intel Xeon).", "r²SCAN+rVV10 force constants by finite differences in our DFT code, 6 runs (157 to 159 atoms): 1,753 to 8,089 s each on 16 vCPUs (Intel Xeon).", "r²SCAN+rVV10 force constants by finite differences in our DFT code (2 atoms): 25 s on 8 vCPUs (AMD EPYC)."]}